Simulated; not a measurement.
{"formula": "InSnSe3", "space_group": "P-31m", "property": "effective masses", "method": {"name": "r²SCAN+rVV10 without spin–orbit coupling or phonons, as the bare bands' conductivity masses, averaged over each edge's carriers at 300 K", "program": "The DFT code and BoltzTraP2 26.3.1"}, "notes": ["A carrier's mass is the harmonic mean over directions.", "The distance to the next band is the least at one k-point, among the states within 0.1 eV of the edge.", "Coordinates of k are in the reciprocal axes of the conventional cell."], "caution": "Some of these results are doubtful; see the notes after them.", "values": {"electron_mass_mₑ": 0.13, "electron_masses_by_direction_mₑ": {"in the ab plane": 0.11, "along c": 0.2}, "electron_density_of_states_mass_mₑ": 0.13, "effective_density_of_conduction_states_at_300_K_per_cm3": 1.1e+18, "conduction_bottom_at": "Γ", "distance_to_the_next_conduction_band_eV": 0.83, "hole_mass_mₑ": 1.0, "hole_masses_by_direction_mₑ": {"in the ab plane": 2.5, "along c": 0.48}, "hole_density_of_states_mass_mₑ": 5.0, "effective_density_of_valence_states_at_300_K_per_cm3": 2.8e+20, "valence_top_at": "near k = (0.43, 0.13, 0.05)", "distance_to_the_next_valence_band_eV": 0.46}, "structure": {"cell": {"a": 6.791, "c": 6.957}, "sites": [["In", "2c", "1/3", "2/3", 0], ["Sn", "2e", 0, 0, 0.1935], ["Se", "6k", 0.3691, 0, 0.2595]], "relaxed_in": "r²SCAN+rVV10", "starting_structure": "a calculated one from the Alexandria database"}, "ground_state": {"method": "r²SCAN+rVV10", "program": "dft", "energy_above_hull_meV_per_atom": 84, "magnetic_order": "none"}, "notes_on_the_results": {"notes": ["The valence band comes within 0.02 eV of its top at M too.", "The gap of these bands, 0.39 eV, is well under HSE06's with spin–orbit coupling, 0.71, so a light band's mass is probably too light.", "The remaining notes are on the crystal's structure and ground state.", "In r²SCAN+rVV10, a gap as narrow as this crystal's is often half the real one, or less."], "on_the_method": {"known_error": "These bands' gap is far from HSE06's, which our tests don't cover, and a light band's mass can then be off by a factor of two or more."}}, "run_times": {"this_property": ["r²SCAN+rVV10 single point with band energies, 3 runs (10 atoms, 96 k-points): from 9 s (bands at 1 k-point) to 27 s (bands at 34 k-points) on 4 vCPUs, summing to 49 s.", "r²SCAN+rVV10 single point with band energies, 4 runs (10 atoms, 96 k-points): from 12 s (bands at 320 k-points) to 34 s (bands at 253 k-points) on 16 vCPUs, summing to 93 s.", "BoltzTraP2, band interpolation and Boltzmann transport (10 atoms, 4 bands, 419 irreducible k-points): 17 s on 4 vCPUs (Intel Xeon).", "Together these used 29 vCPU-minutes."]}}